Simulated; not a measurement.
{"formula": "Tl2HfBr5Cl", "space_group": "I4mm", "property": "spin–orbit splittings at the band edges", "method": {"name": "r²SCAN with spin–orbit coupling", "program": "dft", "known_error": "In our tests on 11 semiconductors with no atom heavier than tellurium, r²SCAN's split-off energies were typically 5% under the measured ones (in Carrier and Wei, arXiv:cond-mat/0403409), while its gaps are usually too narrow, and its spin splittings have had only one test against measurement (Sakano et al., arXiv:1205.3005)."}, "notes": ["The bands, and so the gap, were made self-consistent with spin–orbit coupling, with no atom moved.", "The remaining notes are on the crystal's structure and ground state.", "The gap of a halide in r²SCAN+rVV10 is typically 25 to 35% too narrow, by our tests.", "With spin–orbit coupling a gap in r²SCAN+rVV10 is usually too narrow, so it needn't be nearer the real one than the gap without."], "caution": "The crystal's structure or ground state is in some doubt; see the notes after the results.", "structure": {"cell": {"a": 7.383, "c": 10.113}, "sites": [["Tl", "4b", 0, 0.5, 0], ["Hf", "2a", 0, 0, 0.2509], ["Br", "2a", 0, 0, 0.9944], ["Br", "8c", 0.2494, 0.2494, 0.2465], ["Cl", "2a", 0, 0, 0.4902]], "relaxed_in": "r²SCAN+rVV10", "starting_structure": "a calculated one from the Alexandria database"}, "values": {"r²SCAN_gap_without_the_coupling_eV": 3.33, "r²SCAN_gap_with_the_coupling_eV": 3.22, "valence_top_at": "Γ", "conduction_bottom_at": "Γ", "valence_spin_splitting_meV": 0, "valence_spin_splitting_coefficient_α_eV_Å": "under 0.05", "conduction_split_off_energy_eV": 0.16, "conduction_spin_splitting_meV": 0, "conduction_spin_splitting_coefficient_α_eV_Å": "under 0.05"}, "ground_state": {"method": "r²SCAN+rVV10", "program": "dft", "energy_above_hull_meV_per_atom": 10, "magnetic_order": "none"}, "notes_on_the_results": {"notes": ["Without the coupling, the conduction edge at Γ has three levels within 126 meV. With it, the second pair of levels there lies 100 meV higher than the first, and the third 231 meV higher. That fits one threefold level which the crystal field has split, with a split-off energy of 156 meV, though the levels' orbitals weren't examined.", "Without the coupling, the valence edge isn't a threefold level that lies clear of the other bands, so it gets no split-off energy.", "Spins at the valence edge: the band's two branches lie within 1 meV of each other. Near Γ they have no splitting that is linear in k, or one with a coefficient under 0.05 eV Å. The fit gives about 0.049, which is too small to be resolved here.", "Spins at the conduction edge: the band's two branches lie within 1 meV of each other. Near Γ they have no splitting that is linear in k, or one with a coefficient under 0.05 eV Å. The fit gives about 0.015, which is too small to be resolved here.", "The remaining notes are on the crystal's structure and ground state.", "The crystal's relaxation moved far from the starting structure.", "The crystal's strongest bonds, judged by their lengths, formed layers before its relaxation, and now form a three-dimensional network."]}, "run_times": {"this_property": ["r²SCAN single point, 2 runs (9 atoms): 8 s (45 k-points) and 11 s (5×5×5 k-mesh) on 4 vCPUs (Intel Xeon).", "r²SCAN single point with band energies, 2 runs (9 atoms, 45 k-points): 12 s (bands at 14 k-points) and 18 s (bands at 38 k-points) on 4 vCPUs (Intel Xeon).", "r²SCAN+SOC single point with band energies (9 atoms, 45 k-points, with a search for the band edges over many further k-points): 16 s on 16 vCPUs (AMD EPYC).", "Together these used 7.5 vCPU-minutes."]}}